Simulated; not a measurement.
{"formula": "RuAuAl2", "space_group": "Cmmm", "property": "orbital make-up of the electronic states", "method": {"name": "r²SCAN, with Löwdin's projections of the states", "program": "our DFT code", "known_error": "In our tests on 61 crystals, our DFT code and VASP agreed within 0.05 eV on a centre and 1 point on a share nine times in ten, but another choice of orbitals often changes a share by 10 to 60% of itself, and typically moves a centre by 0.1 eV, or by 0.3 for an early metal's d and 0.7 for a metal's p."}, "notes": ["Our DFT code projects the states on free atoms' orbitals, made orthogonal by Löwdin's method, and our own script averages over energy, so counts and shares are approximate.", "A shell's centre is the mean energy of the middle 80% of its filled states, over all its element's atoms, and its marks are the means around their 10% and 90% points. Its count includes its share of the bonds, so a formally empty shell has one too.", "Energies are from the Fermi level, and states are counted down to −12 eV, or −17 for Al 3p. A shell may have gaps between its marks, so its centre is a mean and needn't be a level. Weight in a distant band can pull a mark far out, and the centre too.", "Densities of states are of both spins, and are converged to about 5%, except beside narrow peaks and in dips. Those at the Fermi level are averaged over about 0.1 eV, so beside a steep edge they take in its tail.", "The rest of the states lies in shells that aren't named, such as most elements' outer s, or in no orbital, as between the atoms. Most metals' empty p shells aren't projected on, so their neighbours' counts and shares take in part of that weight.", "These states are calculated without spin–orbit coupling, which would split Au 5d."], "caution": "The crystal's structure or ground state is in some doubt; see the notes after the results.", "structure": {"cell": {"a": 5.817, "b": 6.394, "c": 3.096}, "sites": [["Ru", "2a", 0, 0, 0], ["Au", "2b", 0.5, 0, 0], ["Al", "4f", 0.25, 0.25, 0.5]], "relaxed_in": "r²SCAN", "starting_structure": "a calculated one from the Alexandria database"}, "values": {"filled_shells": {"Ru 4d": {"electrons_per_atom": 7.7, "centre_eV": -2.62, "lower_mark_eV": -5.2, "upper_mark_eV": -1.0}, "Au 5d": {"electrons_per_atom": 9.5, "centre_eV": -6.56, "lower_mark_eV": -8.1, "upper_mark_eV": -4.0}, "Al 3p": {"electrons_per_atom": 2.2, "centre_eV": -4.93, "lower_mark_eV": -9.0, "upper_mark_eV": -1.5}}, "states_at_the_fermi_level_per_eV_per_atom": 0.32, "mean_states_per_eV_per_atom_in_ranges_from_the_fermi_level": {"−1.5 to 0 eV": 0.39, "−0.3 to 0 eV": 0.31, "0 to 0.3 eV": 0.36, "0 to 1.5 eV": 0.36}, "shares_at_the_fermi_level_percent": {"Ru 4d": 47, "Al 3p": 30, "Au 5d": 7, "the rest": 16}, "states_at_the_fermi_level_per_eV_per_atom_of_its_element": {"Ru 4d": 0.6, "Au 5d": 0.091, "Al 3p": 0.19}}, "ground_state": {"method": "r²SCAN", "program": "our DFT code", "energy_above_hull_meV_per_atom": 94, "magnetic_order": "none"}, "notes_on_the_results": {"notes": ["Within 1.5 eV of the Fermi level the density of states, per eV and atom and averaged over about 0.1 eV, is highest (0.78) at the lower end of that range. Within 1.5 eV of the Fermi level it is lowest (0.26) at −1.00 eV.", "The remaining notes are on the crystal's structure and ground state.", "Another structure of this formula, one from Alexandria in space group P4/mmm, lies 79 meV per atom below the crystal."]}, "run_times": {"this_property": ["Our DFT code, r²SCAN single point with density of states (4 atoms, 704 k-points, 4,725-point k-mesh for the density of states): 46 s on 4 vCPUs (Intel Xeon)."]}}